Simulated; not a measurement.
{"formula": "Ba2Sn3O8", "space_group": "C2/m", "property": "dielectric response", "method": {"name": "r²SCAN perturbation theory, at 0 K", "program": "dft", "known_error": "In our tests against measurements, in r²SCAN, electronic permittivities of main-group and closed-shell compounds were typically 4% too high (65 crystals), and static ones under 20 were 4% off (85, mostly measured at room temperature)."}, "notes": ["The indices and the reflectance, at normal incidence, hold well below the gap and above the vibrations, and the polarisability is by Clausius and Mossotti's relation. A single permittivity is a mean over directions, and the single index and the reflectance follow from the mean electronic permittivity. The principal indices are listed lowest first, and the birefringence is their spread.", "Tensors have x along a and y in the plane of a and b, and a Born tensor is that of the atom at its site's listed position, with a row for each direction of the field. An element's sites are numbered in the structure's order.", "The listed frequencies are harmonic, at Γ and transverse, with each degenerate set given once. Stability away from Γ wasn't calculated.", "The values leave out spin–orbit coupling.", "The remaining notes are on the crystal's structure and ground state.", "The gap in r²SCAN is typically 20 to 30% too narrow, by our tests."], "structure": {"cell": {"a": 12.628, "b": 6.488, "c": 5.476, "beta": 110.01}, "sites": [["Ba", "4i", 0.2821, 0, 0.8319], ["Sn", "2a", 0, 0, 0], ["Sn", "4h", 0, 0.2594, 0.5], ["O", "4i", 0.0914, 0, 0.4032], ["O", "4i", 0.3965, 0, 0.5215], ["O", "8j", 0.0929, 0.217, 0.8853]], "relaxed_in": "r²SCAN", "starting_structure": "a calculated one, made by putting other elements into a structure from the Materials Project or the Crystallography Open Database and relaxing it with the learned potential PET-OMat"}, "values": {"static_permittivity": 9.91, "electronic_permittivity": 3.53, "ionic_permittivity": 6.38, "refractive_index": 1.88, "principal_refractive_indices": [1.828, 1.899, 1.912], "birefringence": 0.084, "reflectance_below_the_gap": 0.093, "electronic_polarisability_Å3_per_formula_unit": 23.0, "static_permittivity_tensor": [[9.8, 0, -0.34], [0, 10.4, 0], [-0.34, 0, 9.51]], "electronic_permittivity_tensor": [[3.35, 0, -0.05], [0, 3.66, 0], [-0.05, 0, 3.59]], "born_charges_e": [{"site": "Ba", "mean": 2.73, "tensor": [[3.26, 0, 0.32], [0, 2.34, 0], [0.38, 0, 2.59]]}, {"site": "Sn1", "mean": 3.8, "tensor": [[3.33, 0, -1.05], [0, 3.72, 0], [-1.11, 0, 4.37]]}, {"site": "Sn2", "mean": 3.71, "tensor": [[2.65, 0, -0.04], [0, 4.64, 0], [-0.09, 0, 3.85]]}, {"site": "O1", "mean": -2.16, "tensor": [[-1.74, 0, -0.08], [0, -2.25, 0], [0.03, 0, -2.49]]}, {"site": "O2", "mean": -2.04, "tensor": [[-2.12, 0, 0.41], [0, -2.46, 0], [0.38, 0, -1.56]]}, {"site": "O3", "mean": -2.07, "tensor": [[-1.86, -0.35, -0.04], [-0.39, -2.07, 0.03], [-0.07, -0.04, -2.29]]}], "infrared_active_frequencies_cm-1": [99, 110, 132, 143, 179, 263, 264, 294, 324, 346, 349, 445, 464, 491, 522, 544, 565, 595], "permittivity_that_each_adds": [0.16, 0.49, 0.5, 0.92, 0.41, 0.16, 0.25, 0.42, 0.1, 0.49, 1.15, 0.2, 0.47, 0.43, 0.09, 0.12, 0.0, 0.04], "other_optical_frequencies_cm-1": [94, 105, 111, 138, 164, 218, 224, 270, 313, 334, 386, 427, 464, 493, 527, 533, 599, 618], "highest_polar_longitudinal_frequency_cm-1": 634}, "ground_state": {"method": "r²SCAN", "program": "dft", "energy_above_hull_meV_per_atom": 46, "magnetic_order": "none"}, "notes_on_the_results": {"notes": ["Of the 6.38 that the ions add to the mean permittivity, 1.15 comes from the vibration at 349 cm⁻¹ (kinetic energy 81% O and 19% Sn) and 0.92 from that at 143 cm⁻¹ (45% Sn, 41% Ba and 14% O). The lowest vibration that adds 0.1 or more is at 99 cm⁻¹ (56% Ba and 38% Sn), and adds 0.16. The polar vibrations' mean frequency, weighted by what each adds and taken over inverse squares, is 192 cm⁻¹.", "The lowest optical vibration's kinetic energy is 63% Ba and 29% Sn, and the highest one's 99% O.", "The structure's symmetry forbids piezoelectricity."]}, "run_times": {"this_property": ["r²SCAN DFPT Γ-point phonons, permittivity and Born charges with their ground state (13 atoms, 48 k-points, 96-point k-mesh for the field's response in a reduced basis): 6.8 min on 16 vCPUs (AMD EPYC)."]}}